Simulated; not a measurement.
{"formula": "ScCuAs2", "space_group": "I4/mmm", "property": "electric field gradients and quadrupole couplings", "method": {"name": "r²SCAN", "program": "dft", "known_error": "In our tests on 74 crystals, 83 quadrupole couplings of various elements lay typically 10% from the measured ones, and within 25% four times in five, though small ones can be far off."}, "notes": ["The gradients are for atoms at rest. Vzz is the tensor's principal value of largest size. A coupling is the size of eQVzz/h, for the isotope's tabulated quadrupole moment Q (Stone, IAEA, INDC(NDS)-0833, 2021). A site's number counts its element's sites in the structure's order."], "caution": "Some of these results are doubtful; see the notes after them.", "structure": {"cell": {"a": 3.75, "c": 19.288}, "sites": [["Sc", "4e", 0, 0, 0.1175], ["Cu", "4d", 0, 0.5, 0.25], ["As", "4c", 0, 0.5, 0], ["As", "4e", 0, 0, 0.3347]], "relaxed_in": "r²SCAN", "starting_structure": "a calculated one from the Alexandria database"}, "values": {"sites": {"Sc": {"Vzz_1e21_V_per_m2": 1.28, "asymmetry": 0.0, "isotope": "45Sc", "quadrupole_coupling_size_MHz": 6.8, "highest_NQR_line_MHz": 1.46}, "Cu": {"Vzz_1e21_V_per_m2": 0.94, "asymmetry": 0.0, "Vzz_axis": "along c", "isotope": "63Cu", "quadrupole_coupling_size_MHz": 5.02, "highest_NQR_line_MHz": 2.51}, "As1": {"Vzz_1e21_V_per_m2": -24.7, "asymmetry": 0.18, "isotope": "75As", "quadrupole_coupling_size_MHz": 186, "highest_NQR_line_MHz": 93.4}, "As2": {"Vzz_1e21_V_per_m2": 4.15, "asymmetry": 0.0, "isotope": "75As", "quadrupole_coupling_size_MHz": 31.2, "highest_NQR_line_MHz": 15.6}}}, "ground_state": {"method": "r²SCAN", "program": "dft", "energy_above_hull_meV_per_atom": 38, "magnetic_order": "none"}, "notes_on_the_results": {"notes": ["By Löwdin's projections, Cu's d orbitals hold 9.75 electrons, and dxy + dx²−y² − (dxz + dyz)/2 − dz² is +0.03, with z along the axis of Vzz. These counts move charge from anions to cations, so they compare only between sites with like neighbours, and to about 0.03 electron. A positive imbalance makes Vzz more positive, but uneven p orbitals, which aren't counted, often outweigh it.", "At Sc, As1 and As2, a coarser mesh of k-points may change the gradient by up to a quarter, or by 0.04 × 10²¹ V/m² where it is small.", "The remaining notes are on the crystal's structure and ground state.", "Another structure of this formula, one built by analogy with a form of LuCuAs₂, in space group P4/nmm, lies 25 meV per atom below the crystal."]}, "run_times": {"this_property": ["r²SCAN single point with electric field gradients (8 atoms, 3,125 k-points): 22 s on 16 vCPUs (Intel Xeon).", "r²SCAN single point with electric field gradients (8 atoms, 1,600 k-points): 55 s on 4 vCPUs (Intel Xeon).", "r²SCAN single point (8 atoms, 675 k-points): 32 s on 4 vCPUs (Intel Xeon).", "Together these used 12 vCPU-minutes."]}}